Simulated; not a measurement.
{"formula": "Sc4Rh2PdAu", "space_group": "R-3m", "property": "relaxed structure and formation energy", "method": {"name": "r²SCAN", "program": "dft", "known_error": "On alloys and other crystals with few anions or none in our tests, it missed measured formation enthalpies by 0.05 eV per atom and volumes by 1.5% on average. Its competing phases and elements may have used any of our builds. Put on one zero, their energies agreed within 0.13 meV per atom in nine of ten, but about one magnetic run in fifty ended in another state."}, "notes": ["A learned potential took the relaxation's first steps, and DFT finished it. No distortion of lower symmetry was looked for, except any that an order of spins or orbitals brings, so the crystal may be unstable against one.", "The values with spin–orbit coupling rest on a further run, with no atom moved. All the others leave it out.", "The hull is built from a list of measured and predicted phases of these elements, in the same method. Most of those were relaxed by a learned potential and then loosely by DFT, which in a few left the potential's cell as it was.", "In our tests the cohesive energies of 22 transition metals missed by 0.4 eV per atom on average, and a compound carries its elements' errors in proportion.", "The states at the Fermi level are averaged over about 0.1 eV.", "A label such as Sc1 counts that element's sites, in the structure's order.", "Our list of phases has no other structure of this formula, so none was compared."], "values": {"formation_energy_eV_per_atom": -0.934, "energy_above_hull_meV_per_atom": 45, "cohesive_energy_eV_per_atom": 5.25, "band_gap_eV": 0.0, "states_at_fermi_level_per_eV_per_atom": 0.57, "unenhanced_sommerfeld_coefficient_mJ_per_K2_per_mol_of_atoms": 1.34, "density_g_per_cm3": 8.12, "volume_Å3_per_atom": 17.62, "magnetic_order": "none", "formation_energy_with_spin_orbit_eV_per_atom": -0.941, "band_gap_with_spin_orbit_eV": 0.0, "states_at_fermi_level_with_spin_orbit_per_eV_per_atom": 0.56, "dimensions_of_bonding": 3, "is_polar": false, "nearest_neighbours_Å": {"Sc–Rh": 2.79, "Sc–Pd": 2.8, "Sc–Au": 2.85}, "neighbours": {"Sc1": "1 Pd at 2.80 Å, 4 Rh (3 at 2.83 and 1 at 2.90 Å), 3 Au at 2.85 Å and 6 Sc (3 at 3.27 and 3 at 3.32 Å)", "Sc2": "4 Rh (1 at 2.79 and 3 at 2.84 Å), 3 Pd at 2.83 Å, 1 Au at 2.87 Å and 6 Sc (3 at 3.24 and 3 at 3.27 Å)", "Rh": "8 Sc at 2.79 to 2.90 Å, 3 Pd at 3.27 Å and 3 Au at 3.29 Å", "Pd": "8 Sc (2 at 2.80 and 6 at 2.83 Å) and 6 Rh at 3.27 Å", "Au": "8 Sc (6 at 2.85 and 2 at 2.87 Å) and 6 Rh at 3.29 Å"}, "lowest_mixture_of_other_formulas": [{"formula": "ScRh", "space_group": "Pm-3m", "share_of_atoms": 0.5, "formation_energy_eV_per_atom": -1.075, "structure_is_from": "the Materials Project"}, {"formula": "ScPd", "space_group": "Pm-3m", "share_of_atoms": 0.25, "formation_energy_eV_per_atom": -0.908, "structure_is_from": "the Materials Project"}, {"formula": "ScAu", "space_group": "Cmcm", "share_of_atoms": 0.25, "formation_energy_eV_per_atom": -0.86, "structure_is_by_analogy": true}], "energy_above_that_mixture_meV_per_atom": 45}, "structure": {"cell": {"a": 4.635, "c": 22.724}, "sites": [["Sc", "6c", 0, 0, 0.1233], ["Sc", "6c", 0, 0, 0.3736], ["Rh", "6c", 0, 0, 0.2509], ["Pd", "3a", 0, 0, 0], ["Au", "3b", 0, 0, 0.5]], "relaxed_in": "r²SCAN", "before_relaxation": {"source": "a calculated one from the Alexandria database", "space_group": "R-3m", "cell": {"a": 4.665, "c": 22.811}, "sites": [["Sc", "6c", 0, 0, 0.1233], ["Sc", "6c", 0, 0, 0.3734], ["Rh", "6c", 0, 0, 0.2508], ["Pd", "3a", 0, 0, 0], ["Au", "3b", 0, 0, 0.5]]}}, "notes_on_the_results": {"notes": ["The formation energy is relative to hcp Sc (ferromagnetic in r²SCAN, unlike the real metal; the moments lower that metal by about 40 meV per Sc atom), fcc Rh, fcc Pd (ferromagnetic in r²SCAN, unlike the real metal; the moments lower that metal by about 10 meV per Pd atom) and fcc Au.", "The ScAu in the mixture lies 5 meV per atom below a measured form, which is in space group Pm-3m (COD 1510291).", "No lower state came from starting with parallel or opposed spins."]}, "run_times": {"relaxation_and_ground_state": ["The learned potential PET-MAD, first guess at the structure, which DFT may not use (8 atoms): 12 s on 4 vCPUs (Intel Xeon).", "r²SCAN single point, 9 runs: from 9 s (8 atoms, 64 k-points, spin-polarised) to 30 s (16 atoms, 128 k-points, spin-polarised, light settings) on 4 vCPUs (AMD EPYC), summing to 2.7 min.", "r²SCAN single point, 2 runs (16 atoms, 128 k-points, spin-polarised, light settings): 16 to 18 s each on 16 vCPUs (AMD EPYC).", "r²SCAN relaxation (8 atoms, 256 k-points, 5 steps): 21 s on 4 vCPUs (AMD EPYC).", "r²SCAN single point with band energies (8 atoms, 392 k-points, bands at 154 k-points): 10 s on 16 vCPUs (AMD EPYC).", "r²SCAN single point with density of states (8 atoms, 196 k-points, 1,568-point k-mesh for the density of states): 16 s on 4 vCPUs (AMD EPYC).", "r²SCAN+SOC single point with density of states (8 atoms, 196 k-points, 1,568-point k-mesh for the density of states): 27 s on 16 vCPUs (AMD EPYC).", "Together these used 33 vCPU-minutes."]}}